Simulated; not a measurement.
{"formula": "Sr11Ca", "space_group": "P4/mmm", "property": "electric field gradients and quadrupole couplings", "method": {"name": "r²SCAN", "program": "dft", "known_error": "In our tests on 74 crystals, none a known magnet or with a U, 83 quadrupole couplings lay typically 10% from the measured ones, but small ones can be far off, and in four salts with nearly degenerate d orbitals Fe's Mössbauer splittings were mostly 1.6 to 3 times too large."}, "notes": ["The gradients are those of the magnetic state, whose order, uneven filling of the orbitals or slight distortion can give a site a gradient or an asymmetry that the structure's symmetry forbids."], "caution": "Some of these results are doubtful; see the notes after them.", "structure": {"cell": {"a": 6.088, "c": 18.098}, "sites": [["Sr", "1a", 0, 0, 0], ["Sr", "2e", 0, 0.5, 0.5], ["Sr", "2g", 0, 0, 0.3297], ["Sr", "2h", 0.5, 0.5, 0.3304], ["Sr", "4i", 0, 0.5, 0.1604], ["Ca", "1c", 0.5, 0.5, 0]], "relaxed_in": "r²SCAN", "starting_structure": "a guess, made by putting other elements into another crystal's structure, and relaxing or resizing it with learned potentials"}, "values": {"sites": null}, "ground_state": {"method": "r²SCAN", "program": "dft", "energy_above_hull_meV_per_atom": 9, "magnetic_order": "ferromagnetic", "kind_of_order_is_decided_in_this_method": false}, "notes_on_the_results": {"notes": ["The gradients are for atoms at rest. Vzz is the tensor's principal value of largest size, in 10²¹ V/m², and η its asymmetry. C_Q is the size of eQVzz/h, for ⁴³Ca, which has spin 7/2 and Q = −40.8 mb (Stone, IAEA, INDC(NDS)-0833, 2021). A site's number counts its element's sites in the structure's order. None is given as a value, since a gradient at Ca didn't settle.", "The gradient at Ca didn't settle, since its Vzz of about +0.13 changes by 0.08 on a coarser mesh of k-points.", "Vzz at other sites: Sr1 +0.85, Sr2 −0.15, Sr3 −0.27, Sr4 −0.04, Sr5 +0.22. Vzz at Sr2, Sr3 and Sr4 is unsure, since it changes much with the k-points.", "At another element's site that isn't called unsure, a coarser mesh of k-points may change the gradient by up to a quarter, or by 0.04 × 10²¹ V/m² where it is small.", "The remaining notes are on the crystal's structure and ground state.", "The magnetic order is undecided, since the lowest states are too close to rank with confidence. DFT often gives a metal weak moments that the real one lacks, so this one's may not be real."]}, "run_times": {"this_property": ["r²SCAN single point with electric field gradients, 2 runs (12 atoms, spin-polarised): 59 s (128 k-points) and 8.0 min (288 k-points) on 16 vCPUs (AMD EPYC)."]}}